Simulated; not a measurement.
{"formula": "SrCuMnSe3", "space_group": "P2_1/m", "property": "magnetic ground state among collinear orders", "method": {"name": "r²SCAN", "program": "dft", "known_error": "On metals of V to Ni other than oxides and halides in our tests, it told rightly whether a magnet has a net moment or is an antiferromagnet in 82 of 96, made strong magnets' net moments 14% too large on average, and gave moments to 13 of 22 that have no magnetic order. Its competing phases and elements may have used any of our builds. Put on one zero, their energies agreed within 0.13 meV per atom in nine of ten, but about one magnetic run in fifty ended in another state."}, "notes": ["The moments are spins alone, and a site's is that within a sphere whose radius is about 0.4 of its atom's shortest bond.", "A label such as Se2 counts that element's sites, in the structure's order.", "The polarisation is averaged over about 0.1 eV.", "Moments that are too large can reverse the polarisation's sign, as they do in iron.", "In our tests r²SCAN made most magnetic metals' net moments too large, a few by over half. A weak moment can be several times too large, and even a large one may not be real.", "Without a U, r²SCAN can turn an insulating sulfide or selenide with moments into a metal, as r²SCAN did GaV₄S₈ in our tests, though most such metals had no gap in HSE06 either."], "caution": "Some of these results are doubtful; see the notes after them.", "structure": {"cell": {"a": 8.114, "b": 3.979, "c": 8.784, "beta": 106.17}, "sites": [["Sr", "2e", 0.1993, 0.25, 0.243], ["Cu", "2e", 0.0773, 0.25, 0.5842], ["Mn", "2e", 0.6746, 0.25, 0.1519], ["Se", "2e", 0.1091, 0.25, 0.8681], ["Se", "2e", 0.551, 0.25, 0.8512], ["Se", "2e", 0.7608, 0.25, 0.4588]], "relaxed_in": "r²SCAN", "starting_structure": "a calculated one from the Alexandria database"}, "values": {"magnetic_order": "ferromagnetic", "kind_of_order_is_decided_in_this_method": true, "net_moment_μB_per_formula_unit": 4.02, "magnetisation_T": 0.34, "site_moments_μB": {"Cu": -0.08, "Mn": 4.04, "Se2": -0.07, "Se3": -0.08}, "spin_polarisation_at_fermi_level_percent": 84, "list_of_orders": [{"order": "parallel spins", "energy_meV_per_magnetic_atom": 0}, {"order": "spins opposed in none of the Mn–Mn pairs at 3.86 Å, half at 6.84 Å and none at 7.16 Å", "energy_meV_per_magnetic_atom": 9.7}, {"order": "spins opposed in all of the Mn–Mn pairs at 3.86 Å, all at 6.84 Å and all at 7.16 Å", "energy_meV_per_magnetic_atom": 15.8}, {"order": "spins opposed in all of the Mn–Mn pairs at 3.86 Å, none at 6.84 Å and none at 7.16 Å", "energy_meV_per_magnetic_atom": 16.9}]}, "ground_state": {"method": "r²SCAN", "program": "dft", "energy_above_hull_meV_per_atom": 64}, "notes_on_the_results": {"notes": ["By their coarse meshes of k-points, the list's energies can be several meV off.", "This is the lowest state found from ten collinear starts. The list's distances and energies, per Mn, are from rougher runs with fewer k-points, on the structure relaxed from parallel spins. With the two compared states relaxed and with the full k-points, the best other state of short period (spins opposed in all of the pairs at 3.86 Å, all at 6.84 Å and all at 7.16 Å) lies 11.0 meV per Mn higher. An order that turns over less often, as with two layers up and two down, or unevenly, as with one spin in four, lies closer to parallel spins, at +9.3 meV per Mn with the full k-points, but isn't counted as the best other state. The list leaves out further states, from +18.8 up.", "It isn't a half-metal: the minority spin has a gap of 1.10 eV, but the Fermi level lies 0.07 eV below it."]}}